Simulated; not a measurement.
{"formula": "SrAu8Zn4", "space_group": "I4/mmm", "property": "orbital make-up of the electronic states", "method": {"name": "r²SCAN, with Löwdin's projections of the states", "program": "our DFT code", "known_error": "In our tests on 61 crystals, our DFT code and VASP agreed within 0.05 eV on a centre and 1 point on a share nine times in ten, but another choice of orbitals often changes a share by 10 to 60% of itself, and typically moves a centre by 0.1 eV, or by 0.3 for an early metal's d and 0.7 for a metal's p."}, "notes": ["Our DFT code projects the states on free atoms' orbitals, made orthogonal by Löwdin's method, and our own script averages over energy, so counts and shares are approximate.", "A shell's centre is the mean energy of the middle 80% of its filled states, over all its element's atoms, and its marks are the means around their 10% and 90% points. Its count includes its share of the bonds, so a formally empty shell has one too.", "In our tests against measurement (in arXiv:1505.05245 and arXiv:2007.11150), r²SCAN put the d states of Zn and Cd 1.6 to 3.2 eV too high.", "Energies are from the Fermi level, and states are counted down to −12 eV, or −17 for Zn 3d. A shell may have gaps between its marks, so its centre is a mean and needn't be a level. Weight in a distant band can pull a mark far out, and the centre too.", "Densities of states are of both spins, and are converged to about 5%, except beside narrow peaks and in dips. Those at the Fermi level are averaged over about 0.1 eV, so beside a steep edge they take in its tail.", "The empty d shell of Sr is projected on for the shares, and not for the counts.", "The d shell of Sr is wide enough to take in part of the neighbours' states, so its weight at the Fermi level can be too high.", "These states are calculated without spin–orbit coupling, which would split Au 5d."], "caution": "Some of these results are doubtful; see the notes after them.", "values": {"filled_shells": {"Au 5d": {"electrons_per_atom": 9.8, "centre_eV": -4.7, "lower_mark_eV": -6.4, "upper_mark_eV": -3.2}, "Zn 3d": {"electrons_per_atom": 10.0, "centre_eV": -7.83, "lower_mark_eV": -8.2, "upper_mark_eV": -6.8}}, "states_at_the_fermi_level_per_eV_per_atom": 0.29, "mean_states_per_eV_per_atom_in_ranges_from_the_fermi_level": {"−1.5 to 0 eV": 0.26, "−0.3 to 0 eV": 0.25, "0 to 0.3 eV": 0.27, "0 to 1.5 eV": 0.31}, "shares_at_the_fermi_level_percent": {"Au 5d": 15, "Sr 4d": 10, "Zn 3d": 1, "the rest": 75}, "states_at_the_fermi_level_per_eV_per_atom_of_its_element": {"Sr 4d": 0.37, "Au 5d": 0.069, "Zn 3d": 0.007}}, "structure": {"cell": {"a": 9.247, "c": 5.401}, "sites": [["Sr", "2a", 0, 0, 0], ["Au", "8i", 0.338, 0, 0], ["Au", "8j", 0.2785, 0.5, 0], ["Zn", "8f", 0.25, 0.25, 0.25]], "relaxed_in": "r²SCAN", "starting_structure": "a calculated one from the Alexandria database"}, "ground_state": {"method": "r²SCAN", "program": "our DFT code", "energy_above_hull_meV_per_atom": 0, "magnetic_order": "none"}, "notes_on_the_results": {"notes": ["Within 1.5 eV of the Fermi level the density of states, per eV and atom and averaged over about 0.1 eV, is highest (0.37) at +0.55 eV. Within 1.5 eV of the Fermi level it is lowest (0.24) at −1.25 eV.", "The rest of the states lies in shells that aren't named, such as most elements' outer s, or in no orbital, as between the atoms. At the Fermi level it is so large that the named shells are a poor description. Most metals' empty p shells aren't projected on, so their neighbours' counts and shares take in part of that weight."]}, "run_times": {"this_property": ["Our DFT code, r²SCAN single point with density of states, 2 runs (13 atoms, 8×8×8 k-mesh, 14×14×14 k-mesh for the density of states): 61 s to 1.7 min each on 16 vCPUs (Intel Xeon).", "Of these, the runs added for the analysis of the shells (methods run: r²SCAN) used 16 vCPU-minutes.", "Of these, the runs added for the analysis of the Fermi level (methods run: r²SCAN) used 28 vCPU-minutes.", "A calculation may also rest on runs that weren't added for it."]}}